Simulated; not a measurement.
{"formula": "CaY2Pd", "space_group": "Cmcm", "property": "magnetic moments under pressure", "method": {"name": "r²SCAN, from cells of slightly less and more volume with the shape and atoms relaxed, at 0 K", "program": "dft", "known_error": "In our tests of r²SCAN on three strongly magnetic metals, the net moment's fall with pressure was within 12% of the measured one in two of them, but three times too small in YFe₂, and in 29 crystals whose d ln m/d ln V was 1 or more, another meta-GGA found no magnetic order in half, and typically differed by a factor of two in the rest."}, "notes": ["The remaining notes are on the crystal's structure and ground state.", "r²SCAN can give a metal moments that are too large, or that the real one lacks, and can choose the wrong order."], "caution": "Some of these results are doubtful; see the notes after them.", "structure": {"cell": {"a": 3.904, "b": 12.59, "c": 9.486}, "sites": [["Ca", "4c", 0, 0.0722, 0.25], ["Y", "8f", 0, 0.3558, 0.0619], ["Pd", "4c", 0, 0.7623, 0.25]], "relaxed_in": "r²SCAN", "starting_structure": "a calculated one from the Alexandria database"}, "values": {"log_moment_slope_with_log_volume": 0.39, "hydrostatic_bulk_modulus_GPa": 38.7}, "ground_state": {"method": "r²SCAN", "program": "dft", "energy_above_hull_meV_per_atom": 67, "magnetic_order": "ferromagnetic", "kind_of_order_is_decided_in_this_method": false}, "notes_on_the_results": {"notes": ["With 2% less and more volume (steps of 0.02 in ln V), and the shape and atoms relaxed, in the same magnetic order, the pressure changes by +0.81 and −0.74 GPa, which is a bulk modulus of 38.7 GPa. Each 1% of volume changes a by 0.08%, b by 0.37% and c by 0.55%.", "The integral of the spin density's size, which is 0.40 μB per atom, changes by −0.77% when squeezed and by +0.80% when stretched, so d ln m/d ln V is 0.39. The net moment changes by −0.005 and +0.007 μB per formula unit.", "Its elastic constants didn't settle whether the structure is mechanically stable, and these results are for it with its symmetry kept.", "The remaining notes are on the crystal's structure and ground state.", "The magnetic order is undecided, since a rougher run with opposed spins, which are slight within the atomic spheres, ended near or below parallel spins and wasn't followed up."]}, "run_times": {"this_property": ["r²SCAN relaxation in a fixed cell, 8 runs (8 atoms, 432 k-points, spin-polarised): from 30 s (4 steps) to 1.7 min (3 steps) on 16 vCPUs, summing to 7.7 min."]}}